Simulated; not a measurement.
{"formula": "Hf4GeSe5", "space_group": "C2/m", "property": "orbital make-up of the electronic states", "method": {"name": "r²SCAN, with Löwdin's projections of the states", "program": "our DFT code", "known_error": "In our tests on 61 crystals, our DFT code and VASP agreed within 0.05 eV on a centre and 1 point on a share nine times in ten, but another choice of orbitals often changes a share by 10 to 60% of itself, and typically moves a centre by 0.1 eV, or by 0.3 for an early metal's d and 0.7 for a metal's p."}, "notes": ["Our DFT code projects the states on free atoms' orbitals, made orthogonal by Löwdin's method, and our own script averages over energy, so counts and shares are approximate.", "A shell's centre is the mean energy of the middle 80% of its filled states, over all its element's atoms, and its marks are the means around their 10% and 90% points. Its count includes its share of the bonds, so a formally empty shell has one too.", "Energies are from the Fermi level, and states are counted down to −17 eV. A shell may have gaps between its marks, so its centre is a mean and needn't be a level. Weight in a distant band can pull a mark far out, and the centre too.", "Densities of states are of both spins, and are converged to about 5%, except beside narrow peaks and in dips. Those at the Fermi level are averaged over about 0.1 eV, so beside a steep edge they take in its tail.", "The rest of the states lies in shells that aren't named, such as most elements' outer s, or in no orbital, as between the atoms. Most metals' empty p shells aren't projected on, so their neighbours' counts and shares take in part of that weight.", "These states are calculated without spin–orbit coupling, which would split Hf 5d and Se 4p."], "values": {"filled_shells": {"Hf 5d": {"electrons_per_atom": 2.9, "centre_eV": null, "lower_mark_eV": null, "upper_mark_eV": -0.9}, "Ge 4s": {"electrons_per_atom": 1.3, "centre_eV": -9.81, "lower_mark_eV": -10.2, "upper_mark_eV": -7.2}, "Ge 4p": {"electrons_per_atom": 3.2, "centre_eV": -3.39, "lower_mark_eV": -5.8, "upper_mark_eV": -1.9}, "Se 4p": {"electrons_per_atom": 4.5, "centre_eV": -3.9, "lower_mark_eV": -5.7, "upper_mark_eV": -2.1}}, "states_at_the_fermi_level_per_eV_per_atom": 0.3, "mean_states_per_eV_per_atom_in_ranges_from_the_fermi_level": {"−1.5 to 0 eV": 0.16, "−0.3 to 0 eV": 0.28, "0 to 0.3 eV": 0.35, "0 to 1.5 eV": 0.46}, "shares_at_the_fermi_level_percent": {"Hf 5d": 74, "Se 4p": 19, "Ge 4p": 2, "the rest": 5}, "states_at_the_fermi_level_per_eV_per_atom_of_its_element": {"Hf 5d": 0.56, "Ge 4s": 0.004, "Ge 4p": 0.073, "Se 4p": 0.11}}, "structure": {"cell": {"a": 16.445, "b": 3.767, "c": 7.665, "beta": 102.09}, "sites": [["Hf", "4i", 0.1645, 0, 0.0814], ["Hf", "4i", 0.4977, 0, 0.7568], ["Ge", "2a", 0, 0, 0], ["Se", "2c", 0, 0, 0.5], ["Se", "4i", 0.3316, 0, 0.175], ["Se", "4i", 0.3336, 0, 0.6726]], "relaxed_in": "r²SCAN", "starting_structure": "a calculated one from the Alexandria database"}, "ground_state": {"method": "r²SCAN", "program": "our DFT code", "energy_above_hull_meV_per_atom": 41, "magnetic_order": "none"}, "notes_on_the_results": {"notes": ["Part of Hf 5d lies far down, among the s bands, which pull its lower mark down to −10.0 eV, and can pull its centre too, which comes out at −3.87 eV, so neither is given as a value.", "Within 1.5 eV of the Fermi level the density of states, per eV and atom and averaged over about 0.1 eV, is highest (0.80) at the upper end of that range. Within 1.5 eV of the Fermi level it is lowest (0.053) at −1.15 eV."]}, "run_times": {"this_property": ["Our DFT code, r²SCAN single point with density of states (10 atoms, 500 k-points, 2,916-point k-mesh for the density of states): 3.0 min on 16 vCPUs (Intel Xeon)."]}}